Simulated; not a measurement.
{"formula": "Ca2ScSbO6", "space_group": "C2/m", "property": "spin–orbit splittings at the band edges", "method": {"name": "r²SCAN with spin–orbit coupling", "program": "dft", "known_error": "In our tests on 11 semiconductors with no atom heavier than tellurium, r²SCAN's split-off energies were typically 5% under the measured ones (in Carrier and Wei, arXiv:cond-mat/0403409), while its gaps are usually too narrow, and its spin splittings have had only one test against measurement (Sakano et al., arXiv:1205.3005)."}, "notes": ["The bands, and so the gap, were made self-consistent with spin–orbit coupling, with no atom moved.", "The crystal has an inversion, which with time reversal keeps every level twofold, so no band's spins are split.", "Coordinates of k are in the reciprocal axes of the conventional cell.", "The remaining notes are on the crystal's structure and ground state.", "The gap in r²SCAN is typically 20 to 30% too narrow, by our tests."], "caution": "The crystal's structure or ground state is in some doubt; see the notes after the results.", "values": {"r²SCAN_gap_without_the_coupling_eV": 4.36, "r²SCAN_gap_with_the_coupling_eV": 4.37, "valence_top_at": "zone-boundary point k = (1, 0, 0)", "conduction_bottom_at": "zone-boundary point k = (1, 0, 0)", "valence_spin_splitting_meV": 0, "valence_spin_splitting_coefficient_α_eV_Å": 0, "conduction_spin_splitting_meV": 0, "conduction_spin_splitting_coefficient_α_eV_Å": 0}, "structure": {"cell": {"a": 9.606, "b": 5.604, "c": 5.577, "beta": 125.1}, "sites": [["Ca", "4i", 0.2486, 0, 0.7295], ["Sc", "2a", 0, 0, 0], ["Sb", "2d", 0, 0.5, 0.5], ["O", "4i", 0.2584, 0, 0.1559], ["O", "8j", 0.0569, 0.2547, 0.315]], "relaxed_in": "r²SCAN", "starting_structure": "a calculated one from the Alexandria database"}, "ground_state": {"method": "r²SCAN", "program": "dft", "energy_above_hull_meV_per_atom": 23, "magnetic_order": "none"}, "notes_on_the_results": {"notes": ["Without the coupling, neither edge is a threefold level that lies clear of the other bands, so no split-off energy is given.", "The remaining notes are on the crystal's structure and ground state.", "The crystal lies 23 meV per atom above another structure of this formula, one from the Materials Project in space group P2_1/c."]}, "run_times": {"this_property": ["r²SCAN+SOC single point with band energies (10 atoms, 4×4×4 k-mesh, with a search for the band edges over many further k-points): 8 s on 16 vCPUs (AMD EPYC)."]}}